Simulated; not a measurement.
{"formula": "Au2Ga2SeS3", "space_group": "C2", "property": "infrared spectrum", "method": {"name": "r²SCAN, from the harmonic vibrations at Γ and the Born charges", "program": "dft", "known_error": "In our tests of r²SCAN on 200 measured infrared and Raman lines of 41 crystals, half of the frequencies were within 1.6% and nine in ten within 7%, soft ones worst, but no intensity was compared with a measurement."}, "notes": ["By symmetry, the optical modes are 10A + 11B, seen in both Raman and infrared spectra.", "Only a few kinds of bond are examined in naming a mode's motion, so it may also stretch others.", "The lines are at their harmonic, transverse frequencies, and a negative one is imaginary. Stability away from Γ wasn't calculated. Intensities are areas, averaged over directions and for a mole of the formula as it's written. A relative one has the largest as 100. Brackets give the direction of the field that is absorbed. Only the main shares of the kinetic energy are given.", "The values leave out spin–orbit coupling.", "The remaining notes are on the crystal's structure and ground state.", "The gap in r²SCAN is typically 20 to 30% too narrow, by our tests."], "caution": "Some of these results are doubtful; see the notes after them.", "values": {"infrared_active_lines": 21, "strongest_line_cm-1": 293, "its_intensity_km_per_mol": 329, "total_intensity_km_per_mol": 1815, "highest_polar_longitudinal_frequency_cm-1": 384, "lines": [{"frequency_cm-1": -12, "symmetry": "B (⊥ b)", "relative_intensity": 0, "raman_active": true, "kinetic_energy": "Au 92%"}, {"frequency_cm-1": 34, "symmetry": "A (∥ b)", "relative_intensity": 0, "raman_active": true, "kinetic_energy": "Au 92%"}, {"frequency_cm-1": 59, "symmetry": "B (⊥ b)", "relative_intensity": 0, "raman_active": true, "kinetic_energy": "Au 48%, Ga 26%, Se 16%"}, {"frequency_cm-1": 61, "symmetry": "A (∥ b)", "relative_intensity": 0, "raman_active": true, "kinetic_energy": "Au 60%, Ga 18%"}, {"frequency_cm-1": 82, "symmetry": "A (∥ b)", "relative_intensity": 2, "raman_active": true, "kinetic_energy": "Au 64%, Ga 18%, S 16%"}, {"frequency_cm-1": 89, "symmetry": "B (⊥ b)", "relative_intensity": 9, "raman_active": true, "kinetic_energy": "Se 70%, Ga 21%"}, {"frequency_cm-1": 98, "symmetry": "B (⊥ b)", "relative_intensity": 1, "raman_active": true, "kinetic_energy": "Ga 41%, Se 30%, Au 22%"}, {"frequency_cm-1": 125, "symmetry": "A (∥ b)", "relative_intensity": 4, "raman_active": true, "kinetic_energy": "Ga 54%, Se 30%"}, {"frequency_cm-1": 132, "symmetry": "B (⊥ b)", "relative_intensity": 15, "raman_active": true, "kinetic_energy": "Ga 59%, S 35%"}, {"frequency_cm-1": 146, "symmetry": "A (∥ b)", "relative_intensity": 0, "raman_active": true, "kinetic_energy": "Ga 59%, S 34%"}, {"frequency_cm-1": 212, "symmetry": "A (∥ b)", "relative_intensity": 24, "raman_active": true, "kinetic_energy": "S 54%, Ga 22%, Se 15%"}, {"frequency_cm-1": 238, "symmetry": "A (∥ b)", "relative_intensity": 4, "raman_active": true, "kinetic_energy": "Ga 49%, S 27%, Se 21%"}, {"frequency_cm-1": 245, "symmetry": "B (⊥ b)", "relative_intensity": 53, "raman_active": true, "kinetic_energy": "Se 54%, Ga 36%"}, {"frequency_cm-1": 251, "symmetry": "B (⊥ b)", "relative_intensity": 49, "raman_active": true, "kinetic_energy": "S 54%, Ga 36%"}, {"frequency_cm-1": 293, "symmetry": "A (∥ b)", "relative_intensity": 100, "raman_active": true, "kinetic_energy": "S 69%, Ga 30%", "motion": "stretches Ga–S"}, {"frequency_cm-1": 312, "symmetry": "B (⊥ b)", "relative_intensity": 66, "raman_active": true, "kinetic_energy": "S 86%", "motion": "stretches Ga–S"}, {"frequency_cm-1": 337, "symmetry": "B (⊥ b)", "relative_intensity": 37, "raman_active": true, "kinetic_energy": "S 87%", "motion": "stretches Ga–S"}, {"frequency_cm-1": 339, "symmetry": "A (∥ b)", "relative_intensity": 19, "raman_active": true, "kinetic_energy": "S 82%", "motion": "stretches Ga–S"}, {"frequency_cm-1": 350, "symmetry": "B (⊥ b)", "relative_intensity": 84, "raman_active": true, "kinetic_energy": "S 83%", "motion": "stretches Au–S"}, {"frequency_cm-1": 368, "symmetry": "A (∥ b)", "relative_intensity": 62, "raman_active": true, "kinetic_energy": "S 87%", "motion": "stretches Ga–S"}, {"frequency_cm-1": 377, "symmetry": "B (⊥ b)", "relative_intensity": 21, "raman_active": true, "kinetic_energy": "S 95%", "motion": "stretches Au–S"}]}, "structure": {"cell": {"a": 11.55, "b": 5.893, "c": 5.973, "beta": 118.02}, "sites": [["Au", "4c", 0.1381, 0, 0.9111], ["Ga", "4c", 0.1252, 0.6485, 0.3645], ["Se", "2a", 0, 0.4197, 0], ["S", "2b", 0, 0.8687, 0.5], ["S", "4c", 0.2265, 0.3803, 0.6779]], "relaxed_in": "r²SCAN", "starting_structure": "a calculated one from the Open Quantum Materials Database"}, "ground_state": {"method": "r²SCAN", "program": "dft", "energy_above_hull_meV_per_atom": 100, "magnetic_order": "none"}, "notes_on_the_results": {"notes": ["The second strongest line, at 350 cm⁻¹, is 84% as strong as the strongest, so a small error could make them change places.", "The Born charges, as means over directions and each element's atoms, are 0.71 for Au, 2.84 for Ga, −1.84 for Se and −1.75 for S. A line's dipole needn't follow from the mean Born charges, since their principal values run from 0.46 to 1.08 for Au, from −2.60 to −1.10 for Se and from −2.84 to −0.87 for S.", "The lowest vibration at Γ, at 12i cm⁻¹, is too near zero to tell whether the crystal would distort.", "The remaining notes are on the crystal's structure and ground state.", "The crystal's relaxation moved far from the starting structure."]}, "run_times": {"this_property": ["r²SCAN DFPT Γ-point phonons, permittivity and Born charges with their ground state (8 atoms, 96 k-points, 216-point k-mesh for the density and further k-points of its own for the field's response): 49 s on 16 vCPUs (AMD EPYC).", "r²SCAN DFPT Γ-point phonons with their ground state (8 atoms, 300 k-points): 92 s on 16 vCPUs (Intel Xeon).", "Together these used 38 vCPU-minutes."]}}